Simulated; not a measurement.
{"formula": "Ca2AgWO6", "space_group": "P2_1/c", "property": "orbital make-up of the electronic states", "method": {"name": "r²SCAN, with Löwdin's projections of the states", "program": "our DFT code", "known_error": "In our tests on 61 crystals, our DFT code and VASP agreed within 0.05 eV on a centre and 1 point on a share nine times in ten, but another choice of orbitals often changes a share by 10 to 60% of itself, and typically moves a centre by 0.1 eV, or by 0.3 for an early metal's d and 0.7 for a metal's p."}, "notes": ["Our DFT code projects the states on free atoms' orbitals, made orthogonal by Löwdin's method, and our own script averages over energy, so counts and shares are approximate.", "A shell's centre is the mean energy of the middle 80% of its filled states, over all its element's atoms, and its marks are the means around their 10% and 90% points. Its count includes its share of the bonds, so a formally empty shell has one too.", "What a shell has below the lowest energy that is counted, as in the 2s bands of N, O and F, is left out, so its count can be short.", "Energies are from the valence-band top, and states are counted down to −12 eV. A shell may have gaps between its marks, so its centre is a mean and needn't be a level. Weight in a distant band can pull a mark far out, and the centre too.", "The shares of the highest filled and the lowest empty state are means over any states that are degenerate with them. Those within 0.3 eV can differ, since a flatter band nearby can outweigh that state.", "The rest of the states lies in shells that aren't named, such as most elements' outer s, or in no orbital, as between the atoms. Most metals' empty p shells aren't projected on, so their neighbours' counts and shares take in part of that weight.", "The empty d shell of Ca is projected on for the shares, and not for the counts.", "The d shell of Ca is wide enough to take in part of the neighbours' states, so its weight in the filled states can be too high.", "These states are calculated without spin–orbit coupling, which would split W 5d.", "The remaining notes are on the crystal's structure and ground state.", "r²SCAN can choose the wrong magnetic order, or give one to a crystal that really has none."], "caution": "The crystal's structure or ground state is in some doubt; see the notes after the results.", "values": {"filled_shells": {"Ag 4d": {"electrons_per_atom": 9.4, "centre_eV": -3.16, "lower_mark_eV": -5.2, "upper_mark_eV": -0.9}, "W 5d": {"electrons_per_atom": 3.1, "centre_eV": -4.83, "lower_mark_eV": -5.7, "upper_mark_eV": -2.9}, "O 2p": {"electrons_per_atom": 5.0, "centre_eV": -2.86, "lower_mark_eV": -5.3, "upper_mark_eV": -1.0}}, "shares_within_0.3_eV_of_the_valence_band_top_percent": {"O 2p": 62, "Ag 4d": 32, "W 5d": 1, "Ca 3d": 1, "the rest": 3}, "shares_within_0.3_eV_of_the_conduction_band_bottom_percent": {"O 2p": 50, "Ag 4d": 40, "W 5d": 3, "Ca 3d": 1, "the rest": 5}, "shares_of_the_highest_filled_state_percent": {"O 2p": 65, "Ag 4d": 30, "Ca 3d": 1, "the rest": 4}, "shares_of_the_lowest_empty_state_percent": {"O 2p": 45, "Ag 4d": 41, "W 5d": 7, "Ca 3d": 1, "the rest": 7}}, "structure": {"cell": {"a": 5.573, "b": 5.919, "c": 9.352, "beta": 125.61}, "sites": [["Ag", "2a", 0, 0, 0], ["Ca", "4e", 0.2324, 0.0663, 0.7465], ["W", "2d", 0.5, 0, 0.5], ["O", "4e", 0.1633, 0.1629, 0.4503], ["O", "4e", 0.2802, 0.7258, 0.4327], ["O", "4e", 0.3761, 0.0532, 0.2604]], "relaxed_in": "r²SCAN", "starting_structure": "a calculated one from the Materials Project"}, "ground_state": {"method": "r²SCAN", "program": "our DFT code", "energy_above_hull_meV_per_atom": 77, "magnetic_order": "antiferromagnetic"}, "notes_on_the_results": {"notes": ["The remaining notes are on the crystal's structure and ground state.", "Learned potentials relaxed some other structures of this formula and put them higher, and DFT didn't calculate them, so one may still be lower.", "Without a U, the gap in r²SCAN of a compound with moments on an open d shell can be several times too narrow."]}, "run_times": {"this_property": ["Our DFT code, r²SCAN single point with density of states, 2 runs (40 atoms, 80 k-points, 420-point k-mesh for the density of states, spin-polarised): 5.3 to 6.7 min each on 16 vCPUs (AMD EPYC).", "Of these, the runs added for the analysis of the shells (methods run: r²SCAN) used 1.8 vCPU-hours.", "Of these, the runs added for the analysis of the band edges (methods run: r²SCAN) used 85 vCPU-minutes.", "A calculation may also rest on runs that weren't added for it."]}}